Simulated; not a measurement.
{"material": "amorphous Si₈₇Al₁₃ oxynitride with 18% N", "family": "silicate glasses and oxynitrides", "design": {"base": "Si", "second": "Al", "second_percent": 13, "third": null, "third_percent": 0, "fourth": null, "fourth_percent": 0, "nitrogen": 18}, "nominal_atomic_percent": {"Al": 4.68, "N": 11.51, "O": 52.45, "Si": 31.35}, "method": "The learned potential PET-MAD-S 1.6 cooled 6 melts of about 99 atoms (starting temperature 3700 to 4400 K) at 82 to 98 K/ps, with its pressure corrected to DFT's, to 45% of their starting temperature, and then to 300 K in a few ps. r²SCAN+rVV10 then relaxed each glass's atoms and volume at 0 K. Springs kept the hot anions from pairing. So fast a quench leaves more disorder than a real glass has, and the composition may really crystallise or unmix. VASP then calculated the cells in r²SCAN+rVV10 at one k-point, without spin. A cell counts as relaxed if no force is over 0.15 eV/Å. A learned potential proposes how the ions follow a strain or a field, and directions in which it slides are pinned. That can leave one cell's modulus a fifth too high. The moduli are Voigt's averages, an upper bound. Neighbours are counted within 1.32 times the cation's usual distance to its three nearest anions, and their means are over the cations. The mean bond length averages each kind of bond's median. The formation energy is from the elements' crystals and molecules, whose runs had their own cutoff and k-meshes, with no correction. The electrons' responses are plain r²SCAN's. The spectrum is of independent electrons on a finer mesh, with the empty bands raised by HSE06's shift. Tauc's line is fitted where α is 30,000 to 200,000 per cm, and no gap is given where it ends well below the cells' lowest transitions. The index is at 633 nm, from ε∞ in a finite field, with that spectrum's dispersion.", "check_against_measurements": {"summary": "Against measurements on dense films and bulk glasses of oxides and oxynitrides, this method's mean error, and its root-mean-square error in a change, were: density 1% low and 5% (45 cases); Young's modulus 18% low and 21% (29 cases); index 1% high and 3% (34 cases); dielectric constant κ 3% low and 37% (76 cases); Tauc gap 13% low and 23% (31 cases, and 1 with no value). Over amorphous materials of all sorts, they were 1% high and 2% for 50 bond lengths, and 1% high and 13% for 53 coordination numbers. No formation energy or thermal conductivity was compared.", "properties": {"density": {"bar": "met", "least_change_taken_as_resolved": "12%"}, "Young's modulus": {"bar": "missed, with an error in a change of 21% (23% among films), against a bar of 11% and 64% for predicting no change", "least_change_taken_as_resolved": "26%"}, "refractive index": {"bar": "missed, with an error in a change of 4.1% among films, against a bar of 3.5% and 19% for predicting no change", "least_change_taken_as_resolved": "7%"}, "dielectric constant κ": {"bar": "missed, with an error in a change of 37% (45% among films), against a bar of 15% and 90% for predicting no change", "least_change_taken_as_resolved": "57%"}, "Tauc gap": {"bar": "missed, with an error in a change of 23%, against a bar of 9% and 39% for predicting no change", "least_change_taken_as_resolved": "26%"}, "mean bond length": {"bar": "missed, with an error in a change of 2.7% among films, against a bar of 2% and 22% for predicting no change", "least_change_taken_as_resolved": "4%"}, "mean coordination number": {"bar": "missed, with an error in a change of 13% (15% among films), against a bar of 10% and 69% for predicting no change", "least_change_taken_as_resolved": "17%"}}}, "density_g_per_cm3": {"mean": 2.485, "standard_error": 0.062, "cells": 6}, "youngs_modulus_gpa": {"mean": 106.01, "standard_error": 6.653, "cells": 6}, "refractive_index": {"mean": 1.598, "standard_error": 0.012, "cells": 4}, "static_dielectric_constant": {"mean": 5.037, "standard_error": 0.148, "cells": 4}, "tauc_gap_ev": {"mean": 5.924, "standard_error": 0.295, "cells": 4}, "mean_coordination": {"mean": 4.009, "standard_error": 0.016, "cells": 6}, "mean_bond_length_angstrom": {"mean": 1.664, "standard_error": 0.001, "cells": 6}, "formation_energy_ev_per_atom": {"mean": -2.57, "standard_error": 0.011, "cells": 6}, "reuss_lower_bound_on_youngs_modulus_gpa": 98.274, "neighbours": {"Al": {"N": {"number": 0.929, "median_distance_angstrom": 1.851}, "O": {"number": 3.107, "median_distance_angstrom": 1.756}}, "N": {"Al": {"number": 0.382, "median_distance_angstrom": 1.851}, "Si": {"number": 2.574, "median_distance_angstrom": 1.722}}, "O": {"Al": {"number": 0.279, "median_distance_angstrom": 1.756}, "Si": {"number": 1.827, "median_distance_angstrom": 1.624}}, "Si": {"N": {"number": 0.941, "median_distance_angstrom": 1.722}, "O": {"number": 3.065, "median_distance_angstrom": 1.624}}}, "spectrum": {"note": "Near and below the gap it includes the defect states that so fast a quench leaves.", "photon_energy_ev": [4.9, 5.4, 5.9, 6.4, 6.9, 7.4, 7.9, 8.4, 8.9], "epsilon_2": [0.004, 0.009, 0.028, 0.067, 0.172, 0.306, 0.496, 0.717, 1.077]}, "notes_on_the_results": {"remarks": ["HSE06's highest filled and lowest empty levels at Γ, which may be a defect's, lie 5.46, 3.95, 5.21, 5.36 eV apart in the cells. It puts the six levels on each side of the gap 1.02 eV further apart, on average, than r²SCAN does.", "Tauc's line is fitted to the cells' mean r²SCAN spectrum of independent electrons, raised by that much, where α is 30,000 to 200,000 cm⁻¹. α first reaches 10,000 cm⁻¹ at 6.15 eV and 100,000 cm⁻¹ at 7.90 eV.", "The cells' own indices are 1.607, 1.562, 1.612, 1.613, and those cells' mean density is 2.532 g/cm³."]}, "run_times": ["melt and quench on the learned potential PET-MAD-S 1.6 (with VASP's single points, to correct its pressure), 6 runs (97 to 100 atoms): 7,084 to 8,339 s each on 4 vCPUs (AMD EPYC).", "r²SCAN+rVV10 relaxation in VASP, 6 runs (97 to 100 atoms): 214 to 1,899 s each on 16 vCPUs (AMD EPYC).", "r²SCAN response to a field in VASP, 4 runs (97 to 100 atoms): 757 to 1,329 s each on 16 vCPUs (AMD EPYC, Intel Xeon).", "r²SCAN+rVV10 force constants in VASP, 4 runs (97 to 100 atoms): 547 to 1,158 s each on 16 vCPUs (AMD EPYC).", "r²SCAN+rVV10 elastic constants in VASP, 6 runs (97 to 100 atoms): 609 to 1,145 s each on 16 vCPUs (AMD EPYC).", "HSE06 levels in VASP, 4 runs (97 to 100 atoms): 92 to 154 s each on 16 vCPUs (AMD EPYC, Intel Xeon).", "r²SCAN optical spectrum in VASP, 4 runs (97 to 100 atoms): 398 to 680 s each on 16 vCPUs (AMD EPYC, Intel Xeon)."]}